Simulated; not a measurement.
{"formula": "Sr3CaCu4O8", "space_group": "Pmmm", "property": "dielectric response", "method": {"name": "PBEsol+U (U = 7 eV on Cu) perturbation theory, at 0 K, in its magnetic order", "program": "dft", "known_error": "In our tests of PBEsol on magnetic insulators, nearly all with a U, the electronic permittivity was typically 17% above the measured one (17 crystals, whose mean errors ran from 5 to 40%), and the static one typically 15% off, mostly too high, and at worst by about 43% (19, many measured at room temperature)."}, "notes": ["The remaining notes are on the crystal's structure and ground state.", "r²SCAN can choose the wrong magnetic order, or give one to a crystal that really has none."], "caution": "Some of these results are doubtful; see the notes after them.", "structure": {"cell": {"a": 3.372, "b": 3.901, "c": 15.558}, "sites": [["Sr", "1a", 0, 0, 0], ["Sr", "2q", 0, 0, 0.2527], ["Ca", "1c", 0, 0, 0.5], ["Cu", "2t", 0.5, 0.5, 0.1262], ["Cu", "2t", 0.5, 0.5, 0.3777], ["O", "1f", 0.5, 0.5, 0], ["O", "1h", 0.5, 0.5, 0.5], ["O", "2s", 0.5, 0, 0.1266], ["O", "2s", 0.5, 0, 0.3818], ["O", "2t", 0.5, 0.5, 0.2524]], "relaxed_in": "r²SCAN", "starting_structure": "a calculated one from the Materials Project"}, "values": {"static_permittivity": null, "electronic_permittivity": null, "ionic_permittivity": null, "refractive_index": null, "principal_refractive_indices": null, "birefringence": null, "reflectance_below_the_gap": null, "electronic_polarisability_Å3_per_formula_unit": null, "static_permittivity_tensor": null, "electronic_permittivity_tensor": null, "born_charges_e": null, "infrared_active_frequencies_cm-1": null, "permittivity_that_each_adds": null, "other_optical_frequencies_cm-1": null, "highest_polar_longitudinal_frequency_cm-1": null}, "ground_state": {"method": "r²SCAN", "program": "dft", "energy_above_hull_meV_per_atom": 17, "magnetic_order": "antiferromagnetic"}, "notes_on_the_results": {"notes": ["In r²SCAN the gap is under 0.3 eV, so the crystal was relaxed again in PBEsol+U, with a U of 7 eV on Cu. These results are for that crystal, and the structure that is given is the one from which it began. The new cell is 0.8% smaller, and its gap on the k-mesh is 0.18 eV.", "The numbers that follow are only as calculated, and are too unsure to count as results. In PBEsol+U the least direct gap is only 0.29 eV, under our limit of 0.3 eV, below which the response to a field may not be converged.", "Electronic permittivity ε∞, with the ions held: 4.12 along a, 12.06 along b and 11.90 along c, with a mean of 9.36. Well below the gap and above the vibrations, the mean gives a refractive index of 3.059, and the birefringence is 1.443. The least direct gap is only 0.29 eV in PBEsol+U, whose gaps are usually too narrow, so the electronic permittivity and the figures that grow with it may be too large. In our tests r²SCAN's ε∞ was 7% above measurement in GaAs, but 29% in Cu₂O, whose band edge has d states.", "Born charges in e, as means over directions, with their range over an element's sites: Sr +2.45 to +2.50, Ca +2.42, Cu +1.98 to +1.99, O −2.26 to −2.18.", "The static permittivity is too unsure to count as a result. A vibration at Γ is imaginary, at 104i cm⁻¹, so in PBEsol+U the crystal would distort, unless zero-point motion or heat holds it. The ions' response holds only at a minimum. Moving the atoms along the vibration at 104i cm⁻¹ would lower the space group to Pmm2. From the electrons and the real vibrations alone, the static permittivity would be 13.5 along a, 20.4 along b and 19.3 along c, with a mean of 17.7. That leaves out a polar vibration that came out imaginary or at zero, so a real crystal's value may be far higher for a field along that vibration's dipole.", "Optical vibrations at Γ, without the longitudinal shift, run from 104i to 616 cm⁻¹, and number 45. The lowest optical vibration's kinetic energy is 97% O, and the highest one's 89% O. With the field that a long polar wave brings, the highest frequency in any direction is 637 cm⁻¹.", "By site, the lowest vibration's kinetic energy is 89% O2.", "The remaining notes are on the crystal's structure and ground state.", "Without a U, the gap in r²SCAN of a compound with moments on an open d shell can be several times too narrow."]}, "run_times": {"this_property": ["PBEsol+U single point, 2 runs (32 atoms, 24 k-points, spin-polarised): 18 to 24 s each on 4 vCPUs (AMD EPYC).", "PBEsol+U single point, 2 runs (32 atoms, spin-polarised): 16 s (96 k-points) and 20 s (128 k-points) on 16 vCPUs (AMD EPYC).", "PBEsol+U search for the lowest filling of the orbitals (32 atoms, 9 k-points, spin-polarised, light settings): 2.3 min on 4 vCPUs (AMD EPYC).", "PBEsol+U relaxation (32 atoms, 48 k-points, spin-polarised, 6 steps): 20 s on 16 vCPUs (AMD EPYC).", "PBEsol+U single point with band energies, 3 runs (32 atoms, 96 k-points, spin-polarised): from 26 s (bands at 16 k-points) to 51 s (bands at 78 k-points) on 16 vCPUs (AMD EPYC), summing to 1.9 min.", "PBEsol+U DFPT Γ-point phonons, permittivity and Born charges with their ground state (32 atoms, 96 k-points, further k-points of its own for the field's response, spin-polarised): 16 min on 16 vCPUs (AMD EPYC).", "Together these used 5.2 vCPU-hours."]}}